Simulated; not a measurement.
{"formula": "Sr2FeRhO6", "space_group": "R-3", "property": "magnetic ordering temperature, exchange couplings and magnons", "method": {"name": "r²SCAN linear response, with a classical Monte Carlo", "program": "The DFT code and UppASD 6.0.2"}, "notes": ["These values belong to the calculated collinear order, which may well not be the real one, and another order would have others.", "The spins are turned slightly, with all the electrons free to relax, and the energy is mapped on E = −Σ J e·e over pairs of unit vectors, so a positive J favours parallel spins.", "The response leaves out the U with which the crystal was relaxed.", "The model leaves out anisotropy, which can hold a collinear order against a small gain.", "The Curie–Weiss temperature is much rougher than an ordering temperature, and can have the wrong sign where couplings compete.", "A coupling's neighbours are the number of such pairs that an atom of its first site has, on average.", "The remaining notes are on the crystal's structure and ground state.", "r²SCAN+U can choose the wrong magnetic order, or give one to a crystal that really has none."], "caution": "Some of these results are doubtful; see the notes after them.", "structure": {"cell": {"a": 5.559, "c": 13.509}, "sites": [["Sr", "6c", 0, 0, 0.25], ["Fe", "3a", 0, 0, 0], ["Rh", "3b", 0, 0, 0.5], ["O", "18f", 0.0034, 0.4672, 0.2494]], "relaxed_in": "r²SCAN+U (U = 2.5 eV on Fe)", "starting_structure": "a calculated one, made by putting other elements into a structure from the Materials Project or the Crystallography Open Database and relaxing it with the learned potential PET-OMat"}, "values": {"curie_temperature_K": null, "mean_field_temperature_K": null, "curie_weiss_temperature_K": -71, "model_keeps_the_order": false, "magnon_bandwidth_meV": null, "mean_spins_with_what_they_induce_μB": {"Fe": 6.99}, "chief_couplings": [{"pair": "Fe–Fe", "distance_Å": 5.53, "neighbours": 6, "J_meV": 6.1}, {"pair": "Fe–Fe", "distance_Å": 5.56, "neighbours": 6, "J_meV": 5.8}, {"pair": "Fe–Fe", "distance_Å": 7.84, "neighbours": 6, "J_meV": -14.3}, {"pair": "Fe–Fe", "distance_Å": 9.61, "neighbours": 6, "J_meV": 0.29}, {"pair": "Fe–Fe", "distance_Å": 9.61, "neighbours": 6, "J_meV": -0.11}, {"pair": "Fe–Fe", "distance_Å": 12.38, "neighbours": 6, "J_meV": -0.31}, {"pair": "Fe–Fe", "distance_Å": 12.38, "neighbours": 6, "J_meV": 0.05}, {"pair": "Fe–Fe", "distance_Å": 12.42, "neighbours": 6, "J_meV": -0.36}, {"pair": "Fe–Fe", "distance_Å": 12.42, "neighbours": 6, "J_meV": 0.05}]}, "ground_state": {"method": "r²SCAN+U", "program": "dft", "energy_above_hull_meV_per_atom": 0, "magnetic_order": "ferromagnetic"}, "notes_on_the_results": {"notes": ["An oxide or a halide without a gap is often a false metal, whose couplings can be far from the real crystal's.", "In this calculation it is a metal. The moments on Rh (1.28 μB) and O (0.28 μB) count as induced, and not as spins. Induced moments are by Hirshfeld's partitioning.", "All of one atom's couplings add up to: Fe −18.2 meV. The model fades them out between 12 and 24 Å, and each sum is of the faded ones, though the chief couplings are given whole.", "Cooled in UppASD, the model ends in a spiral or canted state, 51 meV per spin below this order. In that state the Fe–Fe pairs at 5.56 Å that are parallel in this order have a mean cosine of −0.33, and the Fe–Fe pairs at 7.84 Å that are parallel in this order have a mean cosine of −1.00.", "In a classical Monte Carlo (UppASD) the cooled state orders at 232 K, against 327 K in mean field. Since that state isn't the collinear order that was calculated, neither of its temperatures is given as a value. Couplings from small turns may not hold so far from the calculated order, so they suggest only that turning some spins would lower it.", "The response is on a k-mesh of 729 points, with a smearing of 0.1 eV.", "A metal's distant couplings converge slowly. In our test on 142 metals of up to 16 atoms, by the force theorem, a k-mesh 1.5 times as fine, with the couplings faded out by 36 Å, changed the mean-field temperature by a median 1%. It changed those stiffnesses and magnon speeds that we would give as values by a median 3%, and one in ten by over 14%, and it reversed the order's stability against small turns in 9 of the metals.", "The remaining notes are on the crystal's structure and ground state.", "The Rh ions lie on a symmetry axis and, by a rough count from the net moment, may have their d level partly filled. Uniform strains that split it led to no clearly lower state, but no run started from a Jahn–Teller distortion that alternates from ion to ion. So r²SCAN+U could have missed a gap that needs such a distortion, or an order of the orbitals or charges.", "The crystal comes out as a metal with its U, which suits insulators: a U favours moments, and an order of charges or orbitals that would open a gap can be missed.", "The ground state leaves out spin–orbit coupling, which is strong on Rh, and can change or remove the moments, and with them the order and any gap."]}, "run_times": {"this_property": ["r²SCAN single point (10 atoms, 5×5×5 k-mesh, spin-polarised, light settings): 18 s on 4 vCPUs (AMD EPYC).", "r²SCAN single point with exchange couplings (10 atoms, 9×9×9 k-mesh, spin-polarised): 10 min on 4 vCPUs (Intel Xeon).", "UppASD, classical Heisenberg Monte Carlo temperature scan with the model's ground state (1 spin and 229 couplings per cell, supercells of some thousands of spins): 5.2 min on 2 vCPUs (AMD EPYC).", "Together these used 53 vCPU-minutes."]}}